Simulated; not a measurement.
{"formula": "CsKNa2Se2", "space_group": "P4mm", "property": "refractive index and optical absorption", "method": {"name": "r²SCAN+rVV10 by independent particles, moved to HSE06's gap, without excitons, local fields, phonons or spin–orbit coupling", "program": "dft", "known_error": "In our tests on 54 crystals with direct gaps over 1.2 eV, it missed the refractive index measured below the gap by 3% on average, while Abbe numbers were about a quarter too high, and absorption near the edge was often only half the measured."}, "notes": ["The onsets share the error of HSE06's gap. In our tests on 150 semiconductors to which it gave 1 to 4 eV, HSE06 missed the measured gap by 0.3 eV on average, and was up to about 1 eV too narrow in ionic ones.", "The remaining notes are on the crystal's structure and ground state.", "The gap in r²SCAN+rVV10 is typically 20 to 30% too narrow, by our tests."], "caution": "Some of these results are doubtful; see the notes after them.", "values": {"refractive_index_at_long_wavelengths": 1.96, "electronic_permittivity": 3.83, "refractive_index_at_589_nm": 2.06, "refractive_index_at_589_nm_by_polarisation": {"across c": 2.05, "along c": 2.07}, "birefringence_at_long_wavelengths": 0.024, "birefringence_at_589_nm": 0.027, "abbe_number": 12, "onset_of_direct_absorption_at_1_per_μm_eV": 3.03, "onset_above_band_gap_eV": 0.12, "onset_of_direct_absorption_at_10_per_μm_eV": 4.01, "direct_absorption_at_589_nm_per_μm": 0, "efficiency_of_an_ideal_solar_cell_0.5_μm_thick_by_direct_absorption_percent": 4.0}, "structure": {"cell": {"a": 4.848, "c": 7.898}, "sites": [["Cs", "1a", 0, 0, 0], ["K", "1b", 0.5, 0.5, 0.3022], ["Na", "2c", 0.5, 0, 0.6468], ["Se", "1a", 0, 0, 0.4411], ["Se", "1b", 0.5, 0.5, 0.8519]], "relaxed_in": "r²SCAN+rVV10", "starting_structure": "a calculated one from the Open Quantum Materials Database"}, "ground_state": {"method": "r²SCAN+rVV10", "program": "dft", "energy_above_hull_meV_per_atom": 24, "magnetic_order": "none"}, "notes_on_the_results": {"notes": ["Every transition is moved up by 0.40 eV, which makes the least direct gap 2.99 eV, as in HSE06. The band gap in HSE06 is 2.90 eV, and without phonons nothing is absorbed between the two.", "The transition across r²SCAN+rVV10's least direct gap, at Γ, is allowed: its Kane energy 2|p|²/m is 3.57 eV, as a mean over polarisations (5.4 across c and 0.00 along c). That is summed over the 2 transitions within about 0.03 eV of the lowest.", "Some polarisation reaches 1 per μm at 3.01 eV, and at 3.21 eV all of them do, a spread of 0.20 eV. By axis, it is first reached at 3.01 eV across c and 3.21 eV along c.", "Up to 10 eV, the mean ε₂, smoothed by 0.1 eV, has peaks of 6.3 at 5.1 eV and 6.1 at 6.2 eV.", "Sunlight (AM1.5G) offers 2.4 mA/cm² above the band gap of 2.90 eV, of which a film 500 nm thick on a mirror, with no reflection at its front, absorbs 1.7 by direct transitions. With only the radiative loss of a perfect absorber with that gap, a film's efficiency would be 4.0%.", "Spin–orbit coupling, which is left out, narrows the least direct gap by 0.13 eV, and may move the onsets by as much."]}, "run_times": {"this_property": ["HSE06 single point with band energies (6 atoms, 75 k-points, bands at 5 k-points): 11 s on 16 vCPUs (AMD EPYC).", "r²SCAN+rVV10 single point with independent-particle optics (6 atoms, 96 k-points, 48-point k-mesh for the optics, 67 bands, k·p interpolation between the k-points): 21 s on 4 vCPUs (Intel Xeon).", "r²SCAN+rVV10 single point with independent-particle optics (6 atoms, 96 k-points, 1 k-point for the optics, 15 empty bands): 15 s on 4 vCPUs (Intel Xeon).", "Together these used 5.3 vCPU-minutes."]}}